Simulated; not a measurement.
{"formula": "Cs3AuHF", "space_group": "P2_1/m", "property": "relaxed structure and formation energy", "method": {"name": "r²SCAN+rVV10", "program": "our DFT code"}, "notes": ["The values with spin–orbit coupling rest on a further run, with no atom moved. All the others leave it out. In our tests on six compounds, our DFT code and VASP differed by 0.01 eV per atom on average in the coupling's effect on the formation energy.", "The hull is built from a list of measured and predicted phases of these elements, in the same method. Most of those were relaxed by a learned potential and then loosely by DFT, which in a few left the potential's cell as it was.", "In our tests the cohesive energies of 22 transition metals missed by 0.4 eV per atom on average, and a compound carries its elements' errors in proportion.", "A label such as Cs1 counts that element's sites, in the structure's order.", "The formation energy is relative to bcc Cs, fcc Au, H₂ molecules and F₂ molecules.", "Our list of phases has no other structure of this formula, so none was compared.", "In our tests on compounds of Rh, Ir, Pd, Pt or Au with oxygen or a halogen, the gap in r²SCAN+rVV10 was typically 30 to 50% narrower than HSE06's, which may itself be too wide."], "caution": "Some of these results are doubtful; see the notes after them.", "values": {"formation_energy_eV_per_atom": -1.123, "energy_above_hull_meV_per_atom": 57, "cohesive_energy_eV_per_atom": 2.68, "band_gap_eV": 2.57, "gap_is_direct": false, "least_direct_gap_eV": 2.58, "density_g_per_cm3": 4.95, "volume_Å3_per_atom": 34.44, "magnetic_order": "none", "formation_energy_with_spin_orbit_eV_per_atom": -1.102, "band_gap_with_spin_orbit_eV": 2.5, "least_direct_gap_with_spin_orbit_eV": 2.51, "dimensions_of_bonding": 3, "is_polar": false, "nearest_neighbours_Å": {"Cs–F": 2.83, "Cs–H": 3.18, "Cs–Au": 3.59}, "neighbours": {"Cs1": "1 F at 2.93 Å, 3 H (2 at 3.18 and 1 at 3.19 Å) and 2 Au at 3.59 Å [CsFH₃, with angles of 82, 93, 95 and 176°]", "Cs2": "1 F at 2.83 Å, 3 H (2 at 3.19 and 1 at 3.25 Å) and 2 Au at 3.59 Å [CsFH₃, with angles of 84, 92, 100 and 175°]", "Cs3": "3 F (2 at 2.86 and 1 at 2.98 Å) and 3 Au (1 at 3.63 and 2 at 3.66 Å)", "Au": "7 Cs (4 at 3.59, 1 at 3.63 and 2 at 3.66 Å)", "H": "6 Cs (2 at 3.18, 3 at 3.19 and 1 at 3.25 Å) [HCs₆ trigonal prism]", "F": "5 Cs at 2.83 to 2.98 Å [FCs₅ trigonal bipyramid]"}, "shortest_distances_of_other_pairs_Å": {"Cs–Cs": 3.79}, "lowest_mixture_of_other_formulas": [{"formula": "CsF", "space_group": "Fm-3m", "share_of_atoms": 0.333, "formation_energy_eV_per_atom": -2.919, "structure_is_from": "the Materials Project"}, {"formula": "CsH", "space_group": "Pm-3m", "share_of_atoms": 0.333, "formation_energy_eV_per_atom": -0.3, "structure_is_from": "the Materials Project"}, {"formula": "CsAu", "space_group": "Cmcm", "share_of_atoms": 0.333, "formation_energy_eV_per_atom": -0.321, "structure_is_from": "Alexandria"}], "energy_above_that_mixture_meV_per_atom": 57}, "structure": {"cell": {"a": 8.05, "b": 4.599, "c": 11.457, "beta": 103.01}, "sites": [["Cs", "2e", 0.0634, 0.25, 0.1627], ["Cs", "2e", 0.5312, 0.25, 0.1547], ["Cs", "2e", 0.7122, 0.25, 0.526], ["Au", "2e", 0.1568, 0.25, 0.6852], ["H", "2e", 0.7394, 0.25, 0.9428], ["F", "2e", 0.3756, 0.25, 0.3527]], "relaxed_in": "r²SCAN+rVV10", "before_relaxation": {"source": "a calculated one from the Alexandria database", "space_group": "P2_1/m", "cell": {"a": 9.112, "b": 4.912, "c": 11.218, "beta": 111.03}, "sites": [["Cs", "2e", 0.0003, 0.25, 0.1759], ["Cs", "2e", 0.4059, 0.25, 0.1358], ["Cs", "2e", 0.6988, 0.25, 0.5226], ["Au", "2e", 0.255, 0.25, 0.7442], ["H", "2e", 0.822, 0.25, 0.8911], ["F", "2e", 0.3553, 0.25, 0.3699]]}}, "notes_on_the_results": {"notes": ["DFT reaches this structure both by itself and after a learned potential has taken the relaxation's first steps. No distortion of lower symmetry was looked for, except any that an order of spins or orbitals brings, so the crystal may be unstable against one.", "The crystal's relaxation moved far from the starting structure.", "The CsH in the mixture lies 7 meV per atom below a measured form, which is in space group Fm-3m (COD 9008622).", "The CsAu in the mixture lies 4 meV per atom below a measured form, which is in space group Pm-3m (COD 1517937).", "No moments survive from a start with parallel spins.", "The band gap is indirect, from a point near k = (0, 0.47, 0.08) to the zone-boundary point k = (0, 0.5, 0.5). At their nearest, the two edges' k-points lie 0.24 Å⁻¹ apart. The least direct gap lies at the zone-boundary point k = (0, 0.5, 0.5). Here k is in the reciprocal axes of the conventional cell."], "on_the_method": {"known_error": "On compounds with a large volume per atom in our tests, it missed measured formation enthalpies by 0.06 eV per atom and volumes by 1.7% on average. Its competing phases and elements may have used any of our builds. Put on one zero, their energies agreed within 0.13 meV per atom in nine of ten, but about one magnetic run in fifty ended in another state."}}, "run_times": {"relaxation_and_ground_state": ["The learned potential PET-MAD, first guess at the structure, which DFT may not use (12 atoms): 16 s on 4 vCPUs (Intel Xeon).", "Our DFT code, r²SCAN+rVV10 single point, 3 runs (12 atoms): from 12 s (18 k-points) to 24 s (24 k-points, spin-polarised) on 4 vCPUs (Intel Xeon), summing to 60 s.", "Our DFT code, r²SCAN+rVV10 single point (12 atoms, 96 k-points): 15 s on 16 vCPUs (Intel Xeon).", "Our DFT code, r²SCAN+rVV10 relaxation, 5 runs (12 atoms): from 6 s (24 k-points, 2 steps) to 30 s (24 k-points, 16 steps) on 16 vCPUs (Intel Xeon), summing to 71 s.", "Our DFT code, r²SCAN+rVV10 relaxation (12 atoms, 12 k-points, 5 steps): 27 s on 4 vCPUs (Intel Xeon).", "Our DFT code, r²SCAN+rVV10 single point with band energies (12 atoms, 24 k-points, bands at 58 k-points): 12 s on 16 vCPUs (Intel Xeon).", "Our DFT code, r²SCAN+rVV10 single point with band energies, 2 runs (12 atoms, 24 k-points): 18 s (bands at 9 k-points) and 22 s (bands at 11 k-points) on 4 vCPUs (Intel Xeon).", "Our DFT code, r²SCAN+rVV10+SOC single point with band energies (12 atoms, 18 k-points, bands at 12 k-points): 10 s on 16 vCPUs (Intel Xeon).", "Together these used 38 vCPU-minutes."]}}